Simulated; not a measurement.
{"series": "Loss of NH3 from B(NH3)Z3 as a neutral molecule, in the gas", "what_changes": "the ligand Z, which stays", "about": "These values are gathered from the members' own records, and the series may have further members that aren't given here. A pair of members is compared in the methods that have both. The methods disagree on it if two put it in opposite orders, each by more than any stated margin, and it's otherwise too close to tell if one is within that margin. Signs are counted likewise. A percentage is null where the mean size is within the margin. Agreement between methods doesn't show that they're right.", "quantities": [{"quantity": "the reaction's enthalpy at 298 K, in kJ/mol", "methods_and_checks": ["Single points, in Gaussian bases, on PBE0-D3(BJ) structures, with shared vibrational and spin–orbit terms. CCSD(T) is in a triple-zeta basis, with MP2's correction to quadruple zeta. A member may never have been made. The check that follows covers only the members that are marked as within it. On 25 measured binding enthalpies of neutral ligands (mostly CO on transition metals, and amines and ethers on group 13), ωB97M-V is off by a mean of 13 kJ/mol (12%), and misses the marks that were set beforehand."], "members": [{"member": "BH3(NH3) (Z = H)", "note": "It's within the check.", "ωB97M-V": 117.4, "PBE0-D3(BJ)": 131.4, "r²SCAN-D4": 127.0, "ωB97M(2)": 118.4, "CCSD(T)": 113.7}, {"member": "BMe3(NH3) (Z = Me)", "note": "It's within the check.", "ωB97M-V": 55.0, "PBE0-D3(BJ)": 61.9, "r²SCAN-D4": 56.7, "ωB97M(2)": 58.9, "CCSD(T)": 60.0}, {"member": "BF3(NH3) (Z = F)", "note": "It's within the check.", "ωB97M-V": 84.3, "PBE0-D3(BJ)": 88.7, "r²SCAN-D4": 88.3, "ωB97M(2)": 84.1, "CCSD(T)": 82.3}, {"member": "BCl3(NH3) (Z = Cl)", "note": "It's within the check.", "ωB97M-V": 100.4, "PBE0-D3(BJ)": 104.9, "r²SCAN-D4": 97.6, "ωB97M(2)": 100.8, "CCSD(T)": 99.2}, {"member": "BBr3(NH3) (Z = Br)", "note": "It's within the check.", "ωB97M-V": 112.3, "PBE0-D3(BJ)": 116.0, "r²SCAN-D4": 106.9, "ωB97M(2)": 113.2, "CCSD(T)": 111.3}], "agreement": {"margin": 4.0, "all methods": {"on_each_member's_sign": {"agree": 5, "disagree": 0}, "on_each_pair's_order": {"agree": 9, "disagree": 0, "too_close_to_tell": 1}}, "PBE0-D3(BJ) against ωB97M-V": {"on_each_member's_sign": {"agree": 5, "disagree": 0}, "on_each_pair's_order": {"agree": 10, "disagree": 0}, "mean_difference": 6.7, "mean_absolute_difference_as_percent_of_the_mean_size": 7.1, "mean_absolute_difference_in_changes_between_members_as_percent_of_their_mean_size": 15.1}, "r²SCAN-D4 against ωB97M-V": {"on_each_member's_sign": {"agree": 5, "disagree": 0}, "on_each_pair's_order": {"agree": 10, "disagree": 0}, "mean_difference": 1.42, "mean_absolute_difference_as_percent_of_the_mean_size": 5.0, "mean_absolute_difference_in_changes_between_members_as_percent_of_their_mean_size": 24.1}, "ωB97M(2) against ωB97M-V": {"on_each_member's_sign": {"agree": 5, "disagree": 0}, "on_each_pair's_order": {"agree": 10, "disagree": 0}, "mean_difference": 1.2, "mean_absolute_difference_as_percent_of_the_mean_size": 1.4, "mean_absolute_difference_in_changes_between_members_as_percent_of_their_mean_size": 5.8}, "CCSD(T) against ωB97M-V": {"on_each_member's_sign": {"agree": 5, "disagree": 0}, "on_each_pair's_order": {"agree": 9, "disagree": 0, "too_close_to_tell": 1}, "mean_difference": -0.58, "mean_absolute_difference_as_percent_of_the_mean_size": 2.7, "mean_absolute_difference_in_changes_between_members_as_percent_of_their_mean_size": 12.0}}}, {"quantity": "the length of the bond that breaks, in Å", "methods_and_checks": ["Relaxed in PBE0-D3(BJ), in the DFT code. On 33 measured gas-phase bond lengths, PBE0-D3(BJ) is off by a mean of 0.009 Å (0.5%), and passes the marks that were set beforehand."], "members": [{"member": "BH3(NH3) (Z = H)", "PBE0-D3(BJ)": 1.637}, {"member": "BMe3(NH3) (Z = Me)", "PBE0-D3(BJ)": 1.67}, {"member": "BF3(NH3) (Z = F)", "PBE0-D3(BJ)": 1.67}, {"member": "BCl3(NH3) (Z = Cl)", "PBE0-D3(BJ)": 1.612}, {"member": "BBr3(NH3) (Z = Br)", "PBE0-D3(BJ)": 1.6}]}]}